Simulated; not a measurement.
{"formula": "SrIrO4", "space_group": "C2/c", "property": "Raman spectrum", "method": {"name": "harmonic modes at Γ, from force constants by displacements in r²SCAN", "program": "The DFT code, with our own scripts for the modes and their symmetries", "known_error": "In our tests on 11 magnets with a gap, ten of them with a U, half of 62 measured Raman lines were met within 1.2%, and nine in ten within 3.8%."}, "notes": ["Only a few kinds of bond are examined in naming a mode's motion, so it may also stretch others.", "Scattering by magnons is left out.", "Wavevectors q are in the reciprocal axes of the conventional cell.", "The values leave out spin–orbit coupling.", "The remaining notes are on the crystal's structure and ground state.", "The magnetic orders were compared without spin–orbit coupling, which is strong on Ir, and can change which is lowest.", "r²SCAN can choose the wrong magnetic order, or give one to a crystal that really has none."], "caution": "Some of these results are doubtful; see the notes after them.", "structure": {"cell": {"a": 5.438, "b": 13.1, "c": 5.071, "beta": 91.57}, "sites": [["Sr", "4e", 0, 0.1659, 0.25], ["Ir", "4e", 0, 0.4326, 0.25], ["O", "8f", 0.1864, 0.4551, 0.5762], ["O", "8f", 0.2239, 0.3346, 0.1533]], "relaxed_in": "r²SCAN", "starting_structure": "a calculated one from the Alexandria database"}, "values": {"lines_allowed_by_symmetry": 18, "strongest_line_cm-1": null, "strongest_line_percent_of_area": null, "strongest_line_efficiency_1e-9_per_cm_per_sr": null, "total_efficiency_1e-9_per_cm_per_sr": null, "lines": [{"frequency_cm-1": 58, "symmetry": "Bg", "kinetic_energy_and_motion": "Ir 38%, O 33%, Sr 29%"}, {"frequency_cm-1": 112, "symmetry": "Bg", "kinetic_energy_and_motion": "Sr 72%, Ir 17%"}, {"frequency_cm-1": 124, "symmetry": "Bg", "kinetic_energy_and_motion": "Sr 90%"}, {"frequency_cm-1": 130, "symmetry": "Ag", "kinetic_energy_and_motion": "Sr 88%"}, {"frequency_cm-1": 192, "symmetry": "Ag", "kinetic_energy_and_motion": "Ir 48%, O 45%"}, {"frequency_cm-1": 211, "symmetry": "Bg", "kinetic_energy_and_motion": "O 81%, Ir 17%"}, {"frequency_cm-1": 216, "symmetry": "Bg", "kinetic_energy_and_motion": "O 49%, Ir 48%"}, {"frequency_cm-1": 243, "symmetry": "Ag", "kinetic_energy_and_motion": "O 64%, Ir 32%"}, {"frequency_cm-1": 290, "symmetry": "Bg", "kinetic_energy_and_motion": "O 68%, Ir 30%"}, {"frequency_cm-1": 311, "symmetry": "Ag", "kinetic_energy_and_motion": "O 99%"}, {"frequency_cm-1": 315, "symmetry": "Bg", "kinetic_energy_and_motion": "O 67%, Ir 31%"}, {"frequency_cm-1": 387, "symmetry": "Ag", "kinetic_energy_and_motion": "O 96%"}, {"frequency_cm-1": 529, "symmetry": "Bg", "kinetic_energy_and_motion": "O 99%; stretches Ir–O"}, {"frequency_cm-1": 566, "symmetry": "Ag", "kinetic_energy_and_motion": "O 99%; stretches Ir–O"}, {"frequency_cm-1": 608, "symmetry": "Bg", "kinetic_energy_and_motion": "O 97%; stretches Ir–O"}, {"frequency_cm-1": 629, "symmetry": "Ag", "kinetic_energy_and_motion": "O 99%; stretches Ir–O"}, {"frequency_cm-1": 698, "symmetry": "Bg", "kinetic_energy_and_motion": "O 93%; stretches Ir–O"}, {"frequency_cm-1": 779, "symmetry": "Ag", "kinetic_energy_and_motion": "O 96%; stretches Ir–O"}], "optical_modes_by_where_symmetry_allows_them": {"Raman": "8Ag + 10Bg", "infrared": "7Au + 8Bu"}}, "ground_state": {"method": "r²SCAN", "program": "dft", "energy_above_hull_meV_per_atom": 22, "magnetic_order": "antiferromagnetic"}, "notes_on_the_results": {"notes": ["Those differ slightly, which adds to the error of any difference between the runs, and can by itself fail a check.", "The lines' areas aren't calculated. The DFT code gives a magnet's only in a GGA, and in PBEsol without a U this one has no gap, or almost none.", "Its harmonic spectrum, by frozen waves, has a mode of 26i cm⁻¹ at q = (1/2, 1/2, 1/2), so the crystal may distort at 0 K, and all of this is for the undistorted structure.", "The remaining notes are on the crystal's structure and ground state.", "Another structure of this formula, one built by analogy with a form of SrUO₄, in space group Pbcm, lies 9 meV per atom below the crystal.", "Without a U, the gap in r²SCAN of a compound with moments on an open d shell can be several times too narrow."]}, "run_times": {"this_property": ["r²SCAN finite-difference Γ-point phonons with their ground state (12 atoms, 200 k-points, spin-polarised): 22 min on 16 vCPUs (AMD EPYC).", "r²SCAN finite-difference Γ-point phonons with their ground state (12 atoms, 864 k-points, spin-polarised): 20 min on 16 vCPUs (AMD EPYC).", "PBEsol single point (12 atoms, 60 k-points, spin-polarised): 15 s on 4 vCPUs (AMD EPYC).", "Together these used 11 vCPU-hours."]}}